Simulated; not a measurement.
{"formula": "Rb2K2ZnP2", "space_group": "R-3m", "property": "refractive index and optical absorption", "method": {"name": "r²SCAN+rVV10 by independent particles, moved to HSE06's gap, without excitons, local fields, phonons or spin–orbit coupling", "program": "dft", "known_error": "In our tests on 54 crystals with direct gaps over 1.2 eV, it missed the refractive index measured below the gap by 3% on average, while Abbe numbers were about a quarter too high, and absorption near the edge was often only half the measured."}, "notes": ["The onsets share the error of HSE06's gap. In our tests on 150 semiconductors to which it gave 1 to 4 eV, HSE06 missed the measured gap by 0.3 eV on average, and was up to about 1 eV too narrow in ionic ones.", "The remaining notes are on the crystal's structure and ground state.", "The gap in r²SCAN+rVV10 is typically 20 to 30% too narrow, by our tests."], "caution": "Some of these results are doubtful; see the notes after them.", "structure": {"cell": {"a": 5.662, "c": 26.936}, "sites": [["Rb", "6c", 0, 0, 0.2078], ["K", "6c", 0, 0, 0.3811], ["Zn", "3a", 0, 0, 0], ["P", "6c", 0, 0, 0.0813]], "relaxed_in": "r²SCAN+rVV10", "starting_structure": "a calculated one, made by putting other elements into a structure from the Materials Project or the Crystallography Open Database and relaxing it with the learned potential PET-OMat"}, "values": {"refractive_index_at_long_wavelengths": 2.2, "electronic_permittivity": 4.82, "refractive_index_at_589_nm": 2.55, "refractive_index_at_589_nm_by_polarisation": {"across c": 2.28, "along c": 3.0}, "birefringence_at_long_wavelengths": 0.442, "birefringence_at_589_nm": 0.719, "abbe_number": null, "onset_of_direct_absorption_at_1_per_μm_eV": 2.4, "onset_above_band_gap_eV": 0.88, "onset_of_direct_absorption_at_10_per_μm_eV": 2.73, "direct_absorption_at_589_nm_per_μm": 0.32, "efficiency_of_an_ideal_solar_cell_0.5_μm_thick_by_direct_absorption_percent": 11.6}, "ground_state": {"method": "r²SCAN+rVV10", "program": "dft", "energy_above_hull_meV_per_atom": 1, "magnetic_order": "none"}, "notes_on_the_results": {"notes": ["Every transition is moved up by 0.39 eV, which makes the least direct gap 1.64 eV, as in HSE06. The band gap in HSE06 is 1.52 eV, and without phonons nothing is absorbed between the two.", "The transition across r²SCAN+rVV10's least direct gap, at Γ, is forbidden or nearly so: its Kane energy 2|p|²/m is under 0.01 eV. The first transition at that point whose mean Kane energy is 1 eV or more lies 0.79 eV higher.", "Direct absorption that is under 1 per μm, but can still matter in a thick piece, begins at the least direct gap of 1.64 eV.", "Some polarisation reaches 1 per μm at 2.37 eV, and at 2.51 eV all of them do, a spread of 0.13 eV. By axis, it is first reached at 2.37 eV across c and 2.51 eV along c.", "Up to 9 eV, the mean ε₂, smoothed by 0.1 eV, has peaks of 6.3 at 2.9 eV, 6.7 at 3.3 eV and 5.5 at 4.9 eV.", "Light of 589 nm lies above the direct gap, so the index there is the real part of a complex one, which we haven't tested and which can change fast with the wavelength. The mean index rises by 0.5160 from 656 to 486 nm, for an Abbe number of 3.0, which doesn't count, since the crystal absorbs at or near those wavelengths.", "Sunlight (AM1.5G) offers 28.4 mA/cm² above the band gap of 1.52 eV, of which a film 500 nm thick on a mirror, with no reflection at its front, absorbs 10.5 by direct transitions. With only the radiative loss of a perfect absorber with that gap, a film's efficiency would be 11.6%."]}, "run_times": {"this_property": ["HSE06 single point with band energies (7 atoms, 64 k-points, bands at 2 k-points): 14 s on 16 vCPUs (AMD EPYC).", "r²SCAN+rVV10 single point with independent-particle optics (7 atoms, 108 k-points, 72 bands, k·p interpolation between the k-points): 24 s on 4 vCPUs (AMD EPYC).", "r²SCAN+rVV10 single point with independent-particle optics (7 atoms, 108 k-points, 1 k-point for the optics, 13 empty bands): 17 s on 4 vCPUs (AMD EPYC).", "Together these used 6.5 vCPU-minutes."]}}